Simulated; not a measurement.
{"formula": "RbAgPaSe3", "space_group": "Cmcm", "property": "Bader charges", "method": {"name": "r²SCAN+rVV10, with Bader's analysis of the density", "program": "our DFT code", "known_error": "In our tests on over 100 crystals, our DFT code's and VASP's mean charges of an element differed by 0.01 e in the median, and by about 0.3 e at most, in perchlorates, where our DFT code's match a calculation with all the electrons."}, "notes": ["Sites are numbered by element in the order of the structure's list, and are given only where an element's atoms differ by 0.05 e or more.", "A Bader charge is not an oxidation state: in a salt it's usually smaller, and in an alloy it also counts how the atoms share the space.", "Our own script averages the atoms' charges, and gives any maximum of the density on a bond between two like atoms of a non-metal or metalloid to those atoms.", "The values leave out spin–orbit coupling.", "The remaining notes are on the crystal's structure and ground state.", "Few compounds of Pa have been made, so a missing competing phase is likelier than usual.", "A partly filled 5f shell has several states in r²SCAN, and a calculation can end in one that is up to 0.1 eV per atom above the lowest, with another gap and another ranking of the magnetic orders.", "r²SCAN puts the filled 5f levels of protactinium too high and the empty ones too low, so the real gap may be much wider than r²SCAN's.", "With spin–orbit coupling a gap in r²SCAN+rVV10 is usually too narrow, so it needn't be nearer the real one than the gap without.", "r²SCAN+rVV10 can choose the wrong magnetic order, or give one to a crystal that really has none."], "caution": "The crystal's structure or ground state is in some doubt; see the notes after the results.", "structure": {"cell": {"a": 4.27, "b": 14.798, "c": 10.933}, "sites": [["Rb", "4c", 0, 0.2539, 0.25], ["Ag", "4c", 0, 0.5414, 0.25], ["Pa", "4a", 0, 0, 0], ["Se", "4c", 0, 0.9344, 0.25], ["Se", "8f", 0, 0.3716, 0.543]], "relaxed_in": "r²SCAN+rVV10", "starting_structure": "a calculated one from the Open Quantum Materials Database"}, "values": {"mean_charges_e": {"Rb": 0.82, "Ag": 0.15, "Pa": 2.09, "Se": -1.02}, "charges_of_unlike_sites_e": {"Se1": -0.98, "Se2": -1.04}, "mean_basin_volumes_Å3": {"Rb": 27.7, "Ag": 20.8, "Pa": 21.3, "Se": 34.3}}, "ground_state": {"method": "r²SCAN+rVV10", "program": "our DFT code", "energy_above_hull_meV_per_atom": 0, "magnetic_order": "antiferromagnetic"}, "notes_on_the_results": {"notes": ["The remaining notes are on the crystal's structure and ground state.", "The ground state's moments on protactinium are the spins alone, without the orbital moments that spin–orbit coupling brings. The real moments on protactinium, and their order, may be quite different, or they may vanish.", "The ground state's band edges weren't searched for again with spin–orbit coupling, so its gap with that may be too wide."]}, "run_times": {"this_property": ["Our DFT code, r²SCAN+rVV10 single point with Bader charges (24 atoms, 60 k-points, spin-polarised): 1.9 min on 16 vCPUs (Intel Xeon)."]}}